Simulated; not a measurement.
{"title": "Diffusion of Cd through HfC, by Hf vacancies", "series": ["Cd in conducting carbides, on a metal's site", "Guests in HfC, on the Hf site"], "method": "Plane-wave PAW DFT in our DFT code, in a neutral periodic cell of the ideal crystal, of fixed size, at 0 K, with no zero-point energy or spin–orbit coupling. The learned potentials PET-MAD-S 1.6 and PET-OMat-S 1.0 proposed starting structures, and give none of the values. r²SCAN relaxed them with quicker settings: a 2×2×2 k-mesh, a smearing of 0.2 eV, coarser grids, larger cores for a host's late metals, and plane waves that fade out around 390 eV. r²SCAN's energies are single points at those structures, on a 5×5×5 mesh (interpolated from a coarser one) with that cutoff at 390 eV and a search for lower electronic and magnetic states, and are extrapolated from a smearing of 0.1 eV to none. PBEsol, RPBE and optB86b-vdW gave single points on the coarse mesh, with spin only where r²SCAN has moments and with those structures stretched to each one's own lattice, and take r²SCAN's correction for the mesh.", "search": "As the barrier was high, each potential led a search of its own. In the one that is kept, the potential found 81 forms and tried 286 paths between them. Over both, r²SCAN made 105 relaxations, screened the saddles that could matter by single points, and made 85 climbing-image elastic bands, from bent starts. No saddle's vibrations were calculated. The search allows one vacancy, within 6.0 Å of the guest, and at most one host atom on a wrong site, so it leaves out clusters of vacancies. This is diffusion through the perfect lattice, while in a real film grain boundaries are often much faster.", "definitions": "The migration barrier is the highest saddle of the lowest path found on which the guest can travel without end, over the defect's lowest form. The pair has to travel as a whole, so the vacancy must also get round the guest, or leave it and come back. A binding energy is positive where the two attract. The activation energies are the highest saddle over the lone guest on its site, with and without the cost of making the vacancy, and hold at low temperature while few guests are paired. But where a vacancy costs less than the binding energy, most guests on these sites are paired in equilibrium, so the one with equilibrium vacancies counts from the pair, and equals the migration barrier. Clusters aren't allowed for. A guest that prefers another sort of site has to pay that difference too. A removed host atom goes to a reservoir at either of two limits. Each is where the host meets that pure element (hexagonal close-packed Hf; diamond) or, if that comes first, where the other element's vacancies cost nothing. Each method has its own limits, which are named as in r²SCAN. These are outer bounds, which ignore antisites, the host's other compounds and any that the guest would form. A relaxation volume is by how much the defect would swell a free crystal, and directions are on the conventional cell's three axes.", "known_errors": "Against measurements, the main method's activation energies with equilibrium vacancies, taken at a pure element's chemical potential or midway between the two and not at these records' narrower limits, were 51% off on average (2.25 eV, and at worst 101% too high, for Mo in MoSi₂) for 10 cases in TiC, ZrC, NbC, NiAl, MoSi₂, TiSi₂, CoSi₂ and TiN, and 9 were too high. That misses our mark for the values. The other functionals erred alike. The cell's size and the search's limits explain a part. The rest, which wasn't tested, is probably that real samples are off stoichiometry, and diffuse by clusters of defects or along boundaries. So diffusion in a real film may be many decades faster. The barrier wasn't checked apart from the other terms. In tests, a final mesh 1.6 times as dense moved 9 barriers by 0.01 eV on average (0.4% of their size, and 0.03 eV at most), and 21 vacancies' formation energies by 0.03 eV on average (1.4% of their size, and 0.13 eV at most). Cells of twice the size moved 14 barriers by 0.09 eV on average (3.0% of their size, and 0.39 eV at most), and 12 vacancies' formation energies by 0.07 eV on average (2.3% of their size, and 0.29 eV at most). VASP in our DFT code's place moved 7 barriers by 0.01 eV on average (0.3% of their size, and 0.02 eV at most), and 4 vacancies' formation energies by 0.01 eV on average (0.3% of their size, and 0.02 eV at most). The search can miss a lower path or form. Of 53 routes that a test searched again, twice as hard and with other potentials, 4 ended with a saddle or a resting form over 0.1 eV lower, and 2 with one that much higher, by up to 23% of the barrier. Binding energies are less sure in proportion. The denser mesh moved 7 of them by 0.03 eV on average (9% of their size, and 0.06 eV at most), and the larger cells moved 10 by 0.04 eV (10%, and 0.14 eV at most).", "host": {"name": "HfC", "structure": "rock salt", "space_group": "Fm-3m (225)", "r²SCAN lattice constants, Å": [4.641, 4.641, 4.641], "r²SCAN bulk modulus, GPa": 245, "supercell": "128 sites, at least 13.13 Å from their images", "formation energy, eV per atom": {"r²SCAN": -1.14, "PBEsol": -1.0, "RPBE": -0.97, "optB86b-vdW": -1.05}, "r²SCAN mean Bader charges, e": {"Hf": 2.07, "C": -2.07}, "r²SCAN chemical potentials, in eV from the pure elements'": {"Hf-rich (where C vacancies cost nothing)": {"Hf": -0.84}, "C-rich": {"Hf": -2.28, "C": 0.0}}}, "values": {"vacancy's formation energy, eV": {"against pure Hf": {"r²SCAN": 9.13, "PBEsol": 9.01, "RPBE": 8.19, "optB86b-vdW": 9.04}, "Hf-rich (where C vacancies cost nothing)": {"r²SCAN": 8.29, "RPBE": 7.36, "optB86b-vdW": 8.36}, "C-rich": {"r²SCAN": 6.85, "RPBE": 6.24, "optB86b-vdW": 6.94}}, "activation energy with equilibrium vacancies, eV": {"Hf-rich (where C vacancies cost nothing)": {"r²SCAN": 10.29, "PBEsol": 9.66, "RPBE": 9.02, "optB86b-vdW": 10.12}, "C-rich": {"r²SCAN": 8.85, "PBEsol": 8.44, "RPBE": 7.9, "optB86b-vdW": 8.7}}, "the lone vacancy": "It rebuilds itself, which gains 0.72 eV in r²SCAN with the quicker settings. Empty or shared sites: Hf, C. An atom of C lies off the sites, 1.35 Å from an atom of C.", "activation energy at a fixed concentration of vacancies, eV": {"r²SCAN": 2.0}, "the path's highest hop that moves the guest": {"in which": "the guest moves 3.53 Å and an atom of C moves 2.25 Å", "its top over the lowest pair, eV": {"PBEsol": 3.49, "RPBE": 3.31, "optB86b-vdW": 3.3}}, "directions": "That barrier is for travel in all three dimensions."}, "the lowest form, in r²SCAN": {"form": "The guest is on a site of Hf, 0.06 Å from its centre. Empty or shared sites: C (2.3 Å from the guest), Hf (3.3 Å from the guest). An atom of C (3.6 Å from the guest) lies off the sites, 1.33 Å from an atom of C.", "guest's nearest atoms' distances, Å": {"C": [2.39, 2.39, 2.41, 2.43, 2.57]}, "guest's Bader charge, e": 0.66, "guest's Bader volume, Å³": 16.9, "guest's moment, μB": 0.03, "relaxation volume, Å³": 4.6, "atoms around the guest (x y z from it, Å)": "C 2.39 0.06 0.00; C -2.39 0.06 0.00; C 0.00 -2.41 -0.02; C 0.00 0.03 -2.43; C 0.00 2.55 0.31; Hf 2.30 -2.29 -0.04; Hf -2.30 -2.29 -0.04; Hf -2.29 0.03 -2.35; Hf 2.29 0.03 -2.34; Hf 0.00 -2.30 -2.36; Hf 0.00 -2.41 2.24; Hf -2.45 0.06 2.26; Hf 2.45 0.06 2.26; Hf -2.39 2.34 0.00; Hf 2.39 2.34 0.00; Hf 0.00 2.34 -2.41"}, "the highest saddle, in r²SCAN": {"on a hop in which": "an atom of Hf moves 3.25 Å", "guest's nearest atoms' distances, Å": {"C": [2.32, 2.32, 2.35, 2.66, 2.66], "Hf": [2.97]}, "guest's Bader charge, e": 0.59, "guest's Bader volume, Å³": 16.2, "guest's moment, μB": 0.0, "relaxation volume, Å³": 5.5, "atoms around the guest (x y z from it, Å)": "C -2.32 0.12 0.07; C 0.12 -2.32 0.07; C 0.12 0.12 -2.34; C 2.56 0.29 0.67; C 0.29 2.56 0.67; Hf 1.32 1.32 2.30; Hf -2.22 -2.22 0.04; Hf -2.23 0.10 -2.27; Hf 0.10 -2.23 -2.27; Hf -2.31 0.12 2.34; Hf 0.12 -2.31 2.34; Hf 2.39 -2.29 0.10; Hf -2.29 2.39 0.10; Hf 2.40 0.09 -2.38; Hf 0.09 2.40 -2.38"}, "path": {"about": "Energies here are r²SCAN's with the quicker settings, over form A, which is the lowest with the final ones. These hops can be repeated without end, and each round advances the guest by 1.64 Å along [1 1 0] on average.", "forms": {"A": {"energy, eV": 0.0, "form": "The guest is on a site of Hf, 0.06 Å from its centre. Empty or shared sites: C (2.3 Å from the guest), Hf (3.3 Å from the guest). An atom of C (3.6 Å from the guest) lies off the sites, 1.33 Å from an atom of C."}, "B": {"energy, eV": 3.6, "form": "The guest is on a site of Hf, 0.07 Å from its centre. Empty or shared sites: C (2.3 Å from the guest), Hf (3.3 Å from the guest), C (4.1 Å from the guest). An atom of C (3.7 Å from the guest) lies off the sites, 1.32 Å from an atom of C. An atom of C (4.7 Å from the guest) lies off the sites, 1.45 Å from an atom of C."}, "C": {"energy, eV": 3.13, "form": "The guest is on a site of Hf, 0.12 Å from its centre. Empty or shared sites: C (2.2 Å from the guest), Hf (3.2 Å from the guest), C (4.0 Å from the guest). An atom of C (3.6 Å from the guest) lies off the sites, 1.33 Å from an atom of C. An atom of C (3.7 Å from the guest) lies off the sites, 1.51 Å from an atom of C."}, "D": {"energy, eV": 1.81, "form": "The guest is on a site of Hf, 0.28 Å from its centre. Empty or shared sites: C (2.5 Å from the guest), Hf (3.5 Å from the guest). An atom of C (2.3 Å from the guest) lies off the sites, 1.29 Å from an atom of C."}, "E": {"energy, eV": 0.13, "form": "The guest is on a site of Hf, 0.09 Å from its centre. Empty or shared sites: C (2.3 Å from the guest), Hf (3.4 Å from the guest). An atom of C (3.0 Å from the guest) lies off the sites, 1.32 Å from an atom of C."}, "F": {"energy, eV": 0.11, "form": "The guest is on a site of Hf, 0.02 Å from its centre. Empty or shared sites: C (2.3 Å from the guest), C (2.3 Å from the guest), Hf (3.3 Å from the guest). An atom of C (3.2 Å from the guest) lies off the sites, 1.42 Å from an atom of C. An atom of C (3.8 Å from the guest) lies off the sites, 1.37 Å from an atom of C."}, "G": {"energy, eV": 0.16, "form": "The guest is on a site of Hf, 0.05 Å from its centre. Empty or shared sites: C (2.3 Å from the guest), C (2.3 Å from the guest), Hf (3.2 Å from the guest). An atom of C (3.3 Å from the guest) lies off the sites, 1.41 Å from an atom of C. An atom of C (4.2 Å from the guest) lies off the sites, 1.48 Å from an atom of C."}}, "hops": [{"from": "A", "to": "B", "in which": "an atom of C moves 1.64 Å", "top, eV": 3.93}, {"from": "B", "to": "C", "in which": "an atom of C moves 1.54 Å", "top, eV": 3.75}, {"from": "C", "to": "C", "in which": "an atom of Hf moves 3.25 Å", "top, eV": 4.28}, {"from": "C", "to": "B", "in which": "an atom of C moves 1.54 Å", "top, eV": 3.75}, {"from": "B", "to": "A", "in which": "an atom of C moves 1.64 Å", "top, eV": 3.93}, {"from": "A", "to": "D", "in which": "the guest moves 3.53 Å and an atom of C moves 2.25 Å", "top, eV": 3.54}, {"from": "D", "to": "E", "in which": "an atom of C moves 1.2 Å", "top, eV": 1.84}, {"from": "E", "to": "F", "in which": "an atom of C moves 1.68 Å", "top, eV": 1.05}, {"from": "F", "to": "G", "in which": "an atom of C moves 1.15 Å", "top, eV": 0.6}, {"from": "G", "to": "F", "in which": "an atom of C moves 1.29 Å", "top, eV": 0.6}, {"from": "F", "to": "E", "in which": "an atom of C moves 1.68 Å", "top, eV": 1.05}, {"from": "E", "to": "A", "in which": "an atom of C moves 1.27 Å", "top, eV": 0.64}]}, "run_times": ["r²SCAN relaxation of the perfect supercell, in our DFT code (128 atoms): 133 s on 16 vCPUs (AMD EPYC).", "r²SCAN single points at the full cutoff, on the fine mesh with a search for lower electronic states, and on the coarse mesh, in our DFT code, 2 runs (127 to 128 atoms): 669 to 695 s each on 32 vCPUs (AMD EPYC).", "single points in PBEsol, RPBE, optB86b-vdW, in our DFT code, 2 runs (127 to 128 atoms): 291 to 339 s each on 8 vCPUs (AMD EPYC, Intel Xeon).", "relaxations of a reference crystal or molecule in each functional, in our DFT code, 8 runs (2 to 8 atoms): 4 to 20 s each on 8 vCPUs (AMD EPYC, AMD EPYC 9755, Intel Xeon 6975P-C).", "a search for forms and paths with the learned potential PET-OMat-S 1.0, which only proposes structures (127 atoms): 1,916 s on 8 vCPUs (Intel Xeon).", "a stretch of the search for the lowest path, which is many r²SCAN relaxations and elastic bands, in our DFT code, 2 runs (127 atoms): 1,078 to 2,014 s each on one H100.", "a search for forms and paths with the learned potential PET-MAD-S 1.6, which only proposes structures (127 atoms): 4,796 s on 8 vCPUs (Intel Xeon).", "r²SCAN single points at the full cutoff, on the fine mesh with a search for lower electronic states, and on the coarse mesh, in our DFT code, 4 runs (127 to 128 atoms): 36 to 91 s each on one H100.", "single points in PBEsol, RPBE, optB86b-vdW, in our DFT code, 2 runs (127 to 128 atoms): 11 to 43 s each on one H100.", "a search for single sites' forms with the learned potential PET-OMat-S 1.0, which only proposes structures, 2 runs (127 to 128 atoms): 70 to 692 s each on 4 vCPUs (AMD EPYC).", "r²SCAN relaxations of one site, in our DFT code, 2 runs (127 to 128 atoms): 171 to 1,408 s each on 8 vCPUs (AMD EPYC, AMD EPYC 9755)."]}